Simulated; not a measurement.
{"formula": "La3Cu2Ag2", "space_group": "C2/m", "property": "relaxed structure and formation energy", "method": {"name": "r²SCAN", "program": "dft", "known_error": "On alloys and other crystals with few anions or none in our tests, it missed measured formation enthalpies by 0.05 eV per atom and volumes by 1.5% on average. Its competing phases and elements may have used any of our builds. Put on one zero, their energies agreed within 0.13 meV per atom in nine of ten, but about one magnetic run in fifty ended in another state."}, "notes": ["A learned potential took the relaxation's first steps, and DFT finished it. No distortion of lower symmetry was looked for, except any that an order of spins or orbitals brings, so the crystal may be unstable against one.", "The hull is built from a list of measured and predicted phases of these elements, in the same method. Most of those were relaxed by a learned potential and then loosely by DFT, which in a few left the potential's cell as it was.", "In our tests the cohesive energies of 22 transition metals missed by 0.4 eV per atom on average, and a compound carries its elements' errors in proportion.", "The states at the Fermi level are averaged over about 0.1 eV.", "A label such as La1 counts that element's sites, in the structure's order.", "The formation energy is relative to double hcp La, fcc Cu and fcc Ag.", "Our list of phases has no other structure of this formula, so none was compared."], "values": {"formation_energy_eV_per_atom": -0.233, "energy_above_hull_meV_per_atom": 4, "cohesive_energy_eV_per_atom": 3.85, "band_gap_eV": 0.0, "states_at_fermi_level_per_eV_per_atom": 0.65, "unenhanced_sommerfeld_coefficient_mJ_per_K2_per_mol_of_atoms": 1.53, "density_g_per_cm3": 7.09, "volume_Å3_per_atom": 25.42, "magnetic_order": "none", "dimensions_of_bonding": 3, "is_polar": false, "nearest_neighbours_Å": {"Cu–Cu": 2.47, "Cu–Ag": 2.77, "La–Cu": 3.02}, "neighbours": {"La1": "6 Cu (4 at 3.15 and 2 at 3.27 Å), 4 Ag at 3.36 Å and 2 La at 3.88 Å", "La2": "3 Cu (2 at 3.02 and 1 at 3.06 Å), 5 Ag (2 at 3.16, 1 at 3.17 and 2 at 3.38 Å) and 8 La at 3.88 to 4.25 Å", "Cu": "2 Cu at 2.47 Å (116° apart), 1 Ag at 2.77 Å and 6 La at 3.02 to 3.27 Å", "Ag": "1 Cu at 2.77 Å, 1 Ag at 2.98 Å and 7 La at 3.16 to 3.38 Å"}, "lowest_mixture_of_other_formulas": [{"formula": "LaAg", "space_group": "Pnma", "share_of_atoms": 0.571, "formation_energy_eV_per_atom": -0.268, "structure_is_by_analogy": true}, {"formula": "LaCu2", "space_group": "P6/mmm", "share_of_atoms": 0.429, "formation_energy_eV_per_atom": -0.195, "structure_is_from": "the Materials Project"}], "energy_above_that_mixture_meV_per_atom": 4}, "structure": {"cell": {"a": 11.099, "b": 4.175, "c": 8.111, "beta": 108.74}, "sites": [["La", "2a", 0, 0, 0], ["La", "4i", 0.1824, 0, 0.6646], ["Cu", "4i", 0.3058, 0, 0.0612], ["Ag", "4i", 0.4683, 0, 0.6648]], "relaxed_in": "r²SCAN", "before_relaxation": {"source": "a calculated one from the Alexandria database", "space_group": "C2/m", "cell": {"a": 11.236, "b": 4.157, "c": 8.148, "beta": 108.55}, "sites": [["La", "2a", 0, 0, 0], ["La", "4i", 0.1826, 0, 0.6639], ["Cu", "4i", 0.3075, 0, 0.0619], ["Ag", "4i", 0.4668, 0, 0.6654]]}}, "notes_on_the_results": {"notes": ["The relaxed crystal is itself among the listed phases, one from Alexandria.", "No lower state came from starting with parallel or opposed spins."]}, "run_times": {"relaxation_and_ground_state": ["The learned potential PET-MAD, first guess at the structure, which DFT may not use (7 atoms): 11 s on 4 vCPUs (AMD EPYC).", "r²SCAN single point, 9 runs (7 atoms): from 12 s (200 k-points, light settings) to 48 s (200 k-points, spin-polarised, light settings) on 4 vCPUs (AMD EPYC), summing to 3.9 min.", "r²SCAN single point, 4 runs: from 10 s (7 atoms, 576 k-points) to 28 s (14 atoms, 120 k-points, spin-polarised, light settings) on 16 vCPUs (AMD EPYC), summing to 86 s.", "r²SCAN relaxation (7 atoms, 240 k-points, 6 steps): 13 s on 16 vCPUs (AMD EPYC).", "r²SCAN single point with band energies (7 atoms, 240 k-points, bands at 369 k-points): 15 s on 16 vCPUs (AMD EPYC).", "Together these used 47 vCPU-minutes."]}}